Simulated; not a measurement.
{"formula": "Ni2Si", "space_group": "Pnma", "property": "dilute substitutional solute", "of": {"solute": "Zn"}, "method": {"name": "r²SCAN supercell, relaxed in a fixed cell and corrected for its strain", "program": "dft", "known_error": "In pure non-magnetic metals, plain r²SCAN missed 22 measured heats of solution by 0.13 eV on average and up to 0.5, 32 changes of volume by 0.6 Å³ and up to 3.8, with transition metals' the worst, and 18 bindings with a vacancy by 0.07 eV and up to 0.2, and all three heats at saturation were 0.3 to 0.7 eV too high; no compound was checked."}, "notes": ["One atom of Zn took the place of one of Si or Ni in a supercell of 72 atoms that repeats every 9.3 Å, and the atoms were relaxed in the fixed cell. Each of three unlike sites was calculated.", "No site between the atoms was calculated. Each relaxation kept its starting symmetry, so a lower form with less would have been missed. Zero-point motion and the entropy of vibrations are left out.", "An element's sites are numbered in the order in which the structure lists them."], "values": {"replaces": "Si", "heat_of_solution_from_its_element_eV": -0.46, "chemical_potential_of_the_replaced_atom_for_that_heat_from_its_element_eV": -1.27, "heat_of_solution_at_saturation_eV": -0.11, "change_of_volume_Å3_per_solute_atom": 1.4}, "structure": {"cell": {"a": 4.935, "b": 3.698, "c": 7.006}, "sites": [["Ni", "4c", 0.042, 0.25, 0.2058], ["Ni", "4c", 0.1707, 0.25, 0.56], ["Si", "4c", 0.2102, 0.25, 0.8857]], "relaxed_in": "r²SCAN", "starting_structure": "a measured one from the Crystallography Open Database"}, "ground_state": {"method": "r²SCAN", "program": "dft", "energy_above_hull_meV_per_atom": 0, "magnetic_order": "none"}, "notes_on_the_results": {"notes": ["Its heat of solution on Si is −0.46 eV, counted from hcp Zn (space group P6_3/mmc), so dissolving it gives off heat. That is for the growth of the host that favours the solute most, with a chemical potential, counted from the element at 0 K, of −1.27 eV for Si, in equilibrium with solid Ni₃Si from the Materials Project. It would be 0.57 eV on Ni1 and 0.82 eV on Ni2, in the growth that favours each. At saturation the heat on Si is −0.11 eV, with chemical potentials, counted from the elements at 0 K, of −0.35 eV for Zn and −1.27 eV for Si, in equilibrium with solid Ni₃Si from the Materials Project and solid NiZn from the Materials Project. With little or no cost even then, it may dissolve far beyond the dilute limit, or form a compound that isn't listed.", "Relaxing moves the nearest atoms: 10 Ni by 0.06 Å outwards on average. By the cell's stress and the host's bulk modulus, each atom of Zn would swell the crystal by 1.4 Å³, or 13% of a mean atom's volume. No moment was put on the solute."]}, "run_times": {"this_property": ["Choice of a supercell: 2 s on 16 vCPUs (Intel Xeon).", "r²SCAN single point, 9 runs: from 42 s (12 atoms, 1,152 k-points) to 7.5 min (72 atoms, 192 k-points) on 16 vCPUs, summing to 29 min.", "r²SCAN relaxation in a fixed cell, 6 runs (72 atoms, 24 k-points): from 89 s (4 steps) to 2.1 min (5 steps) on 16 vCPUs (AMD EPYC), summing to 10 min.", "Together these used 11 vCPU-hours.", "Its runs, timed or not, include those on the perfect crystal, but not any shared ones behind its elements' energies and its competing phases."]}}